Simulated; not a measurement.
{"formula": "Rb2Au2PuSe4", "space_group": "C2/m", "property": "relaxed structure and formation energy", "method": {"name": "r²SCAN+rVV10", "program": "dft", "known_error": "On compounds of Pa to Cm in our tests, with or without rVV10, it missed over 50 measured formation enthalpies by 0.07 to 0.08 eV per atom and 147 volumes by 2.2% on average."}, "notes": ["A learned potential took the relaxation's first steps, and DFT finished it. No distortion of lower symmetry was looked for, except any that an order of spins or orbitals brings, so the crystal may be unstable against one.", "The values with spin–orbit coupling rest on a further run, with no atom moved and the spins started along c. All the others leave it out. With Pa to Cm we haven't tested the coupling's effect on the formation energy against measurement, and it can differ much between functionals and between programs.", "The hull is built from a list of measured and predicted phases of these elements, in the same method. Most of those were relaxed by a learned potential and then loosely by DFT, which in a few left the potential's cell as it was.", "In our tests the cohesive energies of 22 transition metals missed by 0.4 eV per atom on average, and a compound carries its elements' errors in proportion.", "In our tests the cohesive energies of Th to Cm missed by up to 1 eV per atom.", "The density takes Pu's mass number as 244.", "The states at the Fermi level are averaged over about 0.1 eV.", "A label such as Se1 counts that element's sites, in the structure's order.", "The formation energy is relative to bcc Rb, fcc Au, distorted δ-Pu (not its usual form, antiferromagnetic in r²SCAN+rVV10, unlike the real metal) and trigonal Se.", "Our list of phases has no other structure of this formula, so none was compared.", "A partly filled 5f shell has several states in r²SCAN, and a calculation can end in one that is up to 0.1 eV per atom above the lowest, with another gap and another ranking of the magnetic orders.", "The moments on plutonium are the spins alone, without the orbital moment, which opposes the spin and is usually as large or larger. The real moments on plutonium, and their order, may be quite different, or they may vanish. With five 5f electrons plutonium's real moment is about 1 μB at most, and with six it is zero, so a larger spin here doesn't mean a larger real moment.", "Plutonium has no stable isotope, so this crystal is radioactive.", "r²SCAN puts the filled 5f levels of plutonium too high and the empty ones too low, which can close a gap.", "r²SCAN+rVV10 can give a metal moments that are too large, or that the real one lacks, and can choose the wrong order."], "caution": "Some of these results are doubtful; see the notes after them.", "values": {"formation_energy_eV_per_atom": -1.068, "energy_above_hull_meV_per_atom": 50, "cohesive_energy_eV_per_atom": 3.71, "band_gap_eV": 0.0, "states_at_fermi_level_per_eV_per_atom": 0.31, "unenhanced_sommerfeld_coefficient_mJ_per_K2_per_mol_of_atoms": 0.73, "density_g_per_cm3": 7.64, "volume_Å3_per_atom": 27.15, "magnetic_order": "antiferromagnetic", "kind_of_order_is_decided_in_this_method": false, "net_moment_μB_per_formula_unit": 0.0, "formation_energy_with_spin_orbit_eV_per_atom": -1.065, "band_gap_with_spin_orbit_eV": 0.0, "states_at_fermi_level_with_spin_orbit_per_eV_per_atom": 0.38, "dimensions_of_bonding": 3, "is_polar": false, "nearest_neighbours_Å": {"Au–Se": 2.58, "Pu–Se": 2.87, "Rb–Se": 3.39}, "neighbours": {"Rb": "7 Se (2 at 3.39, 3 at 3.47 and 2 at 3.57 Å)", "Au": "4 Se (1 at 2.58, 2 at 2.65 and 1 at 2.88 Å), 2 Au at 3.08 Å and 2 Pu at 3.38 Å [AuSe₄ tetrahedron, uneven bonds, angles 105 to 112°]", "Pu": "6 Se (2 at 2.87 and 4 at 2.89 Å) and 4 Au at 3.38 Å [PuSe₆ octahedron, angles 83 to 97°]", "Se1": "3 Au (2 at 2.65 and 1 at 2.88 Å), 1 Pu at 2.87 Å and 3 Rb (2 at 3.39 and 1 at 3.47 Å)", "Se2": "1 Au at 2.58 Å, 2 Pu at 2.89 Å and 4 Rb (2 at 3.47 and 2 at 3.57 Å)"}, "shortest_distances_of_other_pairs_Å": {"Rb–Au": 3.79, "Rb–Rb": 3.8}, "lowest_mixture_of_other_formulas": [{"formula": "RbAuPuSe3", "space_group": "Cmcm", "share_of_atoms": 0.667, "formation_energy_eV_per_atom": -1.269, "structure_is_by_analogy": true}, {"formula": "RbAuSe", "space_group": "Cmcm", "share_of_atoms": 0.333, "formation_energy_eV_per_atom": -0.816, "structure_is_from": "the Materials Project"}], "energy_above_that_mixture_meV_per_atom": 50}, "structure": {"cell": {"a": 15.077, "b": 4.2, "c": 8.147, "beta": 108.68}, "sites": [["Rb", "4i", 0.1329, 0, 0.5743], ["Au", "4i", 0.3261, 0, 0.0078], ["Pu", "2a", 0, 0, 0], ["Se", "4i", 0.195, 0, 0.1988], ["Se", "4i", 0.4905, 0, 0.2374]], "relaxed_in": "r²SCAN+rVV10", "before_relaxation": {"source": "a calculated one from the Alexandria database", "space_group": "C2/m", "cell": {"a": 15.43, "b": 4.253, "c": 8.263, "beta": 108.83}, "sites": [["Rb", "4i", 0.1338, 0, 0.5766], ["Au", "4i", 0.324, 0, 0.0096], ["Pu", "2a", 0, 0, 0], ["Se", "4i", 0.1926, 0, 0.1934], ["Se", "4i", 0.4893, 0, 0.2323]]}}, "notes_on_the_results": {"notes": ["Through its 4 Se, Au shares edges with 2 Au and 2 Pu, and corners with 2 Au (Au–Se–Au 105°) and 1 Pu. Through its 6 Se, Pu shares edges with 4 Au and 2 Pu, and corners with 2 Au. That count leaves out Rb.", "The magnetic order is undecided, since the lowest states are too close to rank with confidence."]}, "run_times": {"relaxation_and_ground_state": ["The learned potential PET-OMat, first guess at the structure, which DFT may not use (9 atoms): 10 s on 4 vCPUs (Intel Xeon).", "r²SCAN+rVV10 single point (9 atoms, 36 k-points, spin-polarised): 51 s on 4 vCPUs (AMD EPYC).", "r²SCAN+rVV10 single point, 16 runs (spin-polarised): from 26 s (9 atoms, 196 k-points, light settings) to 16 min (36 atoms, 120 k-points) on 16 vCPUs (AMD EPYC), summing to 34 min.", "r²SCAN+rVV10 relaxation, 3 runs (spin-polarised): from 1.9 min (18 atoms, 80 k-points, 2 steps) to 6.0 min (36 atoms, 40 k-points, 2 steps) on 16 vCPUs (AMD EPYC), summing to 11 min.", "r²SCAN+rVV10 single point with band energies (36 atoms, 120 k-points, bands at 94 k-points, spin-polarised): 16 min on 16 vCPUs (AMD EPYC).", "r²SCAN+rVV10 single point with density of states (36 atoms, 24 k-points, 192-point k-mesh for the density of states, spin-polarised): 5.2 min on 16 vCPUs (AMD EPYC).", "r²SCAN+rVV10+SOC single point with density of states (36 atoms, 24 k-points, 192-point k-mesh for the density of states): 51 min on 16 vCPUs (AMD EPYC).", "Together these used 31 vCPU-hours."]}}